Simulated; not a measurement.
{"series": "Core levels after adsorption of the compounds MH3 on bare Ru(0001)", "what_changes": "the central atom M", "about": "These values are gathered from the members' own records, and the series may have further members that aren't given here. A pair of members is compared in the methods that have both. The methods disagree on it if two put it in opposite orders, each by more than any stated margin, and it's otherwise too close to tell if one is within that margin. Signs are counted likewise. A percentage is null where the mean size is within the margin. Agreement between methods doesn't show that they're right.", "quantities": [{"quantity": "shift of the named atom's line from the free molecule's, in eV", "methods_and_checks": ["Plane-wave PAW DFT in VASP 6.6.1, as the difference of total energies with and without a core hole, corrected on a surface for the hole's periodic images. Each functional takes the same structure, which r²SCAN+rVV10 in our DFT code relaxed, mostly from a learned potential's proposal. Each element's binding energies are tied to one measured line, so the functionals' agreement on their size shows little, and it's their changes between members that test them. The runs have a frozen core, and on our test molecules r²SCAN's 2p shifts of Al, Si, P and S were on average 6 to 7% larger than all-electron PySCF's, by up to 0.6 eV, and some metals' were off by as large a share or more. A small shift whose initial- and final-state parts nearly cancel can be off by a larger one. A member with unlike atoms of an element gives the sort that its note names. Unless the quantity names an element, that atom can be of another element from one member to the next, as the one that binds comes first. Outside metals each face has its own zero, its vacuum level, so a change of binding energy between faces includes that of their potentials, and spectra wouldn't show it as it stands. Members can differ in their site and coverage, and their own records have the known errors."], "members": [{"member": "BH3", "note": "1s of B in BH3, bonded to 3 H, and to 3 Ru of the surface; counted from free BH3's B bonded to 3 H; its sort is unchecked against measurements", "r²SCAN": -4.02, "RPBE": -4.23, "PBEsol": -4.0}, {"member": "PH3", "note": "2p3/2 of P in PH3, bonded to 3 H, and to Ru of the surface; counted from free PH3's P bonded to 3 H; its sort is unchecked against measurements", "r²SCAN": -1.34, "RPBE": -1.54, "PBEsol": -1.32}, {"member": "AsH3", "note": "3d5/2 of As in AsH3, bonded to 3 H, and to Ru of the surface; counted from free AsH3's As bonded to 3 H; its sort is unchecked against measurements", "r²SCAN": -1.43, "RPBE": -1.62, "PBEsol": -1.39}], "agreement": {"margin": 0.1, "all methods": {"on_each_member's_sign": {"agree": 3, "disagree": 0}, "on_each_pair's_order": {"agree": 2, "disagree": 0, "too_close_to_tell": 1}}, "RPBE against r²SCAN": {"on_each_member's_sign": {"agree": 3, "disagree": 0}, "on_each_pair's_order": {"agree": 2, "disagree": 0, "too_close_to_tell": 1}, "mean_difference": -0.2, "mean_absolute_difference_as_percent_of_the_mean_size": 8.8, "mean_absolute_difference_in_changes_between_members_as_percent_of_their_mean_size": 0.7}, "PBEsol against r²SCAN": {"on_each_member's_sign": {"agree": 3, "disagree": 0}, "on_each_pair's_order": {"agree": 2, "disagree": 0, "too_close_to_tell": 1}, "mean_difference": 0.0267, "mean_absolute_difference_as_percent_of_the_mean_size": 1.2, "mean_absolute_difference_in_changes_between_members_as_percent_of_their_mean_size": 0.7}}}, {"quantity": "shift from the substrate's own line, of a surface atom that the species has changed, in eV", "methods_and_checks": ["Plane-wave PAW DFT in VASP 6.6.1, as the difference of total energies with and without a core hole, corrected on a surface for the hole's periodic images. Each functional takes the same structure, which r²SCAN+rVV10 in our DFT code relaxed, mostly from a learned potential's proposal. Each element's binding energies are tied to one measured line, so the functionals' agreement on their size shows little, and it's their changes between members that test them. The runs have a frozen core, and on our test molecules r²SCAN's 2p shifts of Al, Si, P and S were on average 6 to 7% larger than all-electron PySCF's, by up to 0.6 eV, and some metals' were off by as large a share or more. A small shift whose initial- and final-state parts nearly cancel can be off by a larger one. A member with unlike atoms of an element gives the sort that its note names. Unless the quantity names an element, that atom can be of another element from one member to the next, as the one that binds comes first. Outside metals each face has its own zero, its vacuum level, so a change of binding energy between faces includes that of their potentials, and spectra wouldn't show it as it stands. Members can differ in their site and coverage, and their own records have the known errors."], "members": [{"member": "BH3", "note": "3d5/2 of surface Ru bonded to H and 9 Ru, and to B of the species; its sort is unchecked against measurements", "r²SCAN": -0.2, "RPBE": -0.2, "PBEsol": -0.2}, {"member": "PH3", "note": "3d5/2 of surface Ru bonded to 9 Ru, and to P of the species; its sort is unchecked against measurements", "r²SCAN": -0.28, "RPBE": -0.27, "PBEsol": -0.28}, {"member": "AsH3", "note": "3d5/2 of surface Ru bonded to 9 Ru, and to As of the species; its sort is unchecked against measurements", "r²SCAN": -0.27, "RPBE": -0.26, "PBEsol": -0.26}], "agreement": {"margin": 0.1, "all methods": {"on_each_member's_sign": {"agree": 3, "disagree": 0}, "on_each_pair's_order": {"agree": 0, "disagree": 0, "too_close_to_tell": 3}}, "RPBE against r²SCAN": {"on_each_member's_sign": {"agree": 3, "disagree": 0}, "on_each_pair's_order": {"agree": 0, "disagree": 0, "too_close_to_tell": 3}, "mean_difference": 0.00667, "mean_absolute_difference_as_percent_of_the_mean_size": 2.7, "mean_absolute_difference_in_changes_between_members_as_percent_of_their_mean_size": null}, "PBEsol against r²SCAN": {"on_each_member's_sign": {"agree": 3, "disagree": 0}, "on_each_pair's_order": {"agree": 0, "disagree": 0, "too_close_to_tell": 3}, "mean_difference": 0.00333, "mean_absolute_difference_as_percent_of_the_mean_size": 1.3, "mean_absolute_difference_in_changes_between_members_as_percent_of_their_mean_size": null}}}]}